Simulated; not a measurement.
{"property": "energy of a planar fault", "host": "ZnS", "host_structure": "zinc-blende", "fault": "coherent twin boundary on (1 1 1)", "series": ["The coherent twin boundary on (1 1 1) in zinc-blende crystals", "Planar faults in zinc-blende ZnS"], "definition": "The energy is the excess over the perfect crystal, for each unit of the fault's area. The twin is a rotated one, which keeps the crystal's polarity.", "method": "r²SCAN, with plane waves and PAW, in a periodic cell of 44 atoms with no vacuum, and two boundaries in its 68 Å. The stacking defines the structure, so none was searched for. The atoms and the cell relaxed along the normal, keeping the threefold symmetry. The plane waves faded out smoothly about a cutoff of 360 eV, with Gaussian smearing of 0.01 eV, and energies are taken to zero width. It was relaxed on 7×7×1 k-points, and its energy is on 12×12×1. The DFT code's search for lower electronic states ran on each final structure, and included magnetic ones. HSE06, PBEsol and LDA repeated it as single points on r²SCAN's structures, at 300, 300 and 300 eV. The structures were scaled by 0.994 for PBEsol and 0.983 for LDA, which brings the pure host to that functional's own volume. HSE06 took the coarser mesh, and its energies add r²SCAN's change from that to the finer one. TASK gave band edges alone. There is no spin–orbit coupling, and no vibration or temperature. Neighbours are listed out to 2.85 Å, or to 1.22 times the nearest one's distance if that is more.", "known_errors": "Against measured intrinsic, I2 and single Shockley faults in 20 semiconductors, the median error was 10% (6 mJ/m²) in r²SCAN, 11% in HSE06, 18% in PBEsol and 29% in LDA. r²SCAN missed by a factor of 1.7 to 4.6 in ZnO, where it was low, and in GaN, InN, BeO, ZnS and ZnSe, where it was high. Other stackings' energies weren't checked. Cells half as long again moved 14 faults' energies by 1.2 mJ/m² (0.5%) on average, and at most by 9 (2.5%).", "fault_energy_mJ_per_m2": {"r2SCAN": 5.9, "HSE06": 2.5, "PBEsol": 6.0, "LDA": 7.6}, "agreement": "The methods agree on the sign. They span 5.1, or 93% of their mean size.", "beyond_DFT": {"about": "The random-phase approximation on r²SCAN's orbitals, in the DFT code, for unrelaxed and evenly spaced layers in a cell of 20 atoms, on 9×9×1 k-points, at 570 eV with screening to 300. The estimate adds its difference from r²SCAN there to r²SCAN's relaxed energy. On 19 measured faults such estimates had a median error of 16% (4 mJ/m²), against about 10% for r²SCAN.", "in_that_cell_mJ_per_m2": {"r2SCAN": 6.0, "RPA": 3.0}, "RPA_estimate_mJ_per_m2": 2.8}, "band_edges": {"about": "These are one-electron levels of the repeated cell, with no exciton. Each shift is from the perfect crystal's edge, aligned by the atoms' potentials midway between faults, and a narrowing over the gap means that the bands overlap. r²SCAN looked for the edges at the crystal's valleys and along lines of the plane's zone, and the other functionals took its best k-points, which are in the cell's first two reciprocal vectors. A share is a level's within 4 Å of a fault's middle, where 18% of the atoms lie. A level that the fault binds weakly or repels depends on the faults' spacing, and on the field that their steps of potential leave between them. A shift away from the gap comes from the repetition, and a lone fault has none. Against 12 measured falls of an exciton's energy at stacking faults, HSE06's narrowing had a median error of 23% (0.03 eV). It was within 15% for six of seven faults in 4H-SiC and 78% too large for the (4,1) fault, and 31 to 52% too small in GaN, ZnO and GaAs. Other boundaries' levels weren't checked. Cells half as long again moved five narrowings by 0.02 eV (14%) on average, and more than doubled 3C-SiC's, which is polar.", "HSE06": {"perfect_gap_eV": 3.376, "narrowing_eV": -0.005, "last_filled_level": {"shift_eV": 0.003, "share_near_a_fault": 0.21, "k_in_the_plane": [0.0, 0.0]}, "first_empty_level": {"shift_eV": 0.007, "share_near_a_fault": 0.16, "k_in_the_plane": [0.0, 0.0]}}, "r2SCAN": {"perfect_gap_eV": 2.709, "narrowing_eV": -0.005, "last_filled_level": {"shift_eV": 0.002, "share_near_a_fault": 0.21, "k_in_the_plane": [0.0, 0.0]}, "first_empty_level": {"shift_eV": 0.008, "share_near_a_fault": 0.16, "k_in_the_plane": [0.0, 0.0]}}, "TASK": {"perfect_gap_eV": 3.892, "narrowing_eV": -0.008, "last_filled_level": {"shift_eV": 0.002, "share_near_a_fault": 0.2, "k_in_the_plane": [0.0, 0.0]}, "first_empty_level": {"shift_eV": 0.01, "share_near_a_fault": 0.15, "k_in_the_plane": [0.0, 0.0]}}, "agreement_on_the_narrowing": "Every method is within 0.01 of zero."}, "rise_in_an_electron's_potential_energy_across_the_fault_towards_the_cation_face_eV": {"r2SCAN": 0.011, "HSE06": 0.015, "PBEsol": 0.008, "LDA": 0.002}, "at_the_fault_r2SCAN": {"energy_for_each_cell_of_the_plane_meV": 4.6, "area_of_that_cell_ang2": 12.58, "on_the_coarser_mesh_mJ_per_m2": 5.8, "expansion_along_the_normal_ang": 0.009, "before_relaxing_mJ_per_m2": 6.0, "layers_by_cubic_or_hexagonal_stacking": "ccccchcccccccccchccccc", "nearest_inequivalent_atoms": [{"element": "S", "height_ang": -5.06, "stacking": "cubic", "neighbours_ang": "4 Zn at 2.334", "bader_charge_e": -0.97}, {"element": "Zn", "height_ang": -4.29, "stacking": "cubic", "neighbours_ang": "4 S at 2.334", "bader_charge_e": 0.97}, {"element": "S", "height_ang": -1.95, "stacking": "cubic", "neighbours_ang": "4 Zn at 2.336", "bader_charge_e": -0.97}, {"element": "Zn", "height_ang": -1.17, "stacking": "hexagonal", "neighbours_ang": "4 S at 2.337", "bader_charge_e": 0.97}, {"element": "S", "height_ang": 1.17, "stacking": "hexagonal", "neighbours_ang": "4 Zn at 2.335", "bader_charge_e": -0.97}, {"element": "Zn", "height_ang": 1.95, "stacking": "cubic", "neighbours_ang": "4 S at 2.334", "bader_charge_e": 0.97}, {"element": "S", "height_ang": 4.28, "stacking": "cubic", "neighbours_ang": "4 Zn at 2.334", "bader_charge_e": -0.97}, {"element": "Zn", "height_ang": 5.06, "stacking": "cubic", "neighbours_ang": "4 S at 2.334", "bader_charge_e": 0.97}]}, "perfect_crystal_r2SCAN": {"space_group": "F-43m (216)", "unstrained_cell_to_which_the_indices_refer": {"a_ang": 5.39, "b_ang": 5.39, "c_ang": 5.39, "alpha": 90.0, "beta": 90.0, "gamma": 90.0}, "bulk_modulus_at_fixed_shape_and_sites_GPa": 79, "unstrained_gap_eV": 2.71, "atoms": [{"element": "S", "neighbours_ang": "4 Zn at 2.334", "bader_charge_e": -0.97}, {"element": "Zn", "neighbours_ang": "4 S at 2.334", "bader_charge_e": 0.97}]}, "structure_r2SCAN": {"space_group": "P6_3mc (186)", "cell_ang": [[3.812, 0.0, 0.0], [1.906, 3.301, 0.0], [0.0, 0.0, 68.484]], "atoms_ang": ["Zn 0.000 0.000 -0.009", "S 0.000 0.000 2.325", "Zn 3.812 2.201 3.103", "S 3.812 2.201 5.437", "Zn 1.906 1.100 6.215", "S 1.906 1.100 8.549", "Zn 0.000 0.000 9.327", "S 0.000 0.000 11.661", "Zn 3.812 2.201 12.439", "S 3.812 2.201 14.773", "Zn 1.906 1.100 15.555", "S 1.906 1.100 17.894", "Zn 3.812 2.201 18.673", "S 3.812 2.201 21.006", "Zn 0.000 0.000 21.784", "S 0.000 0.000 24.118", "Zn 1.906 1.100 24.896", "S 1.906 1.100 27.230", "Zn 3.812 2.201 28.008", "S 3.812 2.201 30.343", "Zn 0.000 0.000 31.121", "S 0.000 0.000 33.455", "Zn 1.906 1.100 34.233", "S 1.906 1.100 36.567", "Zn 3.812 2.201 37.345", "S 3.812 2.201 39.679", "Zn 0.000 0.000 40.457", "S 0.000 0.000 42.791", "Zn 1.906 1.100 43.569", "S 1.906 1.100 45.903", "Zn 3.812 2.201 46.681", "S 3.812 2.201 49.015", "Zn 0.000 0.000 49.798", "S 0.000 0.000 52.136", "Zn 3.812 2.201 52.915", "S 3.812 2.201 55.248", "Zn 1.906 1.100 56.026", "S 1.906 1.100 58.360", "Zn 0.000 0.000 59.138", "S 0.000 0.000 61.473", "Zn 3.812 2.201 62.251", "S 3.812 2.201 64.585", "Zn 1.906 1.100 65.363", "S 1.906 1.100 67.697"]}, "run_times": ["r²SCAN relaxation of the perfect crystal, in the DFT code (2 atoms): 7 s on 8 vCPUs (AMD EPYC).", "r²SCAN relaxation of a fault, with single points of it and of the perfect crystal, in the DFT code (44 atoms): 366 s on 16 vCPUs (AMD EPYC 9755).", "HSE06 single points on r²SCAN's structures, in the DFT code (44 atoms): 780 s on 16 vCPUs (Intel Xeon 6975P-C).", "PBEsol search for the perfect crystal's volume, in the DFT code (2 atoms): 4 s on 8 vCPUs (AMD EPYC).", "PBEsol single points on r²SCAN's structures, in the DFT code (44 atoms): 91 s on 16 vCPUs (Intel Xeon 6975P-C).", "LDA search for the perfect crystal's volume, in the DFT code (2 atoms): 4 s on 8 vCPUs (AMD EPYC).", "LDA single points on r²SCAN's structures, in the DFT code (44 atoms): 113 s on 16 vCPUs (Intel Xeon 6975P-C).", "TASK single points on r²SCAN's structures, in the DFT code (44 atoms): 270 s on 16 vCPUs (AMD EPYC).", "r²SCAN single points with the RPA's energy, on short unrelaxed cells, in the DFT code (20 atoms): 4,043 s on 32 vCPUs (Intel Xeon)."]}